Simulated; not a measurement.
{"formula": "La6AgAl2", "space_group": "Immm", "property": "electric field gradients and quadrupole couplings", "method": {"name": "r²SCAN", "program": "dft", "known_error": "In our tests on 74 crystals, 83 quadrupole couplings of various elements lay typically 10% from the measured ones, and within 25% four times in five, though small ones can be far off."}, "notes": ["The gradients are for atoms at rest. Vzz is the tensor's principal value of largest size. A coupling is the size of eQVzz/h, for the isotope's tabulated quadrupole moment Q (Stone, IAEA, INDC(NDS)-0833, 2021). A site's number counts its element's sites in the structure's order."], "values": {"sites": {"La1": {"Vzz_1e21_V_per_m2": -7.35, "asymmetry": 0.5, "isotope": "139La", "quadrupole_coupling_size_MHz": 36.6, "highest_NQR_line_MHz": 7.64}, "La2": {"Vzz_1e21_V_per_m2": 12.7, "asymmetry": 0.24, "isotope": "139La", "quadrupole_coupling_size_MHz": 63.4, "highest_NQR_line_MHz": 13.5}, "La3": {"Vzz_1e21_V_per_m2": -14.6, "asymmetry": 0.54, "isotope": "139La", "quadrupole_coupling_size_MHz": 72.7, "highest_NQR_line_MHz": 15.1}, "Ag1": {"Vzz_1e21_V_per_m2": -4.91, "asymmetry": 0.78}, "Ag2": {"Vzz_1e21_V_per_m2": 8.53, "asymmetry": 0.58}, "Al1": {"Vzz_1e21_V_per_m2": 0.99, "asymmetry": 0.69, "Vzz_axis": "along a (towards a neighbouring Al)", "isotope": "27Al", "quadrupole_coupling_size_MHz": 3.5, "highest_NQR_line_MHz": 0.975}, "Al2": {"Vzz_1e21_V_per_m2": -0.41, "asymmetry": 0.11, "Vzz_axis": "along b", "isotope": "27Al", "quadrupole_coupling_size_MHz": 1.44, "highest_NQR_line_MHz": 0.43}}}, "structure": {"cell": {"a": 10.13, "b": 10.536, "c": 10.84}, "sites": [["La", "8l", 0, 0.2891, 0.3275], ["La", "8m", 0.1937, 0, 0.2578], ["La", "8n", 0.1724, 0.265, 0], ["Ag", "2a", 0, 0, 0], ["Ag", "2c", 0.5, 0.5, 0], ["Al", "4e", 0.3635, 0, 0], ["Al", "4j", 0.5, 0, 0.379]], "relaxed_in": "r²SCAN", "starting_structure": "a calculated one from the Alexandria database"}, "ground_state": {"method": "r²SCAN", "program": "dft", "energy_above_hull_meV_per_atom": 79, "magnetic_order": "none"}, "notes_on_the_results": {"notes": ["By Löwdin's projections, Al1's p orbital along the axis of Vzz holds 0.74 electrons, and the two across it 0.78 each on average; Al2's p orbital along the axis of Vzz holds 0.80 electrons, and the two across it 0.78 each on average. These counts move charge from anions to cations, so they compare only between sites with like neighbours, and to about 0.03 electron. In our tests an imbalance of under 0.2 electron followed the gradient poorly.", "At La1, La2, La3, Ag1 and Ag2, a coarser mesh of k-points may change the gradient by up to a quarter, or by 0.04 × 10²¹ V/m² where it is small."]}, "run_times": {"this_property": ["r²SCAN single point with electric field gradients, 2 runs (18 atoms): 22 s (192 k-points) and 34 s (7×7×7 k-mesh) on 16 vCPUs (AMD EPYC).", "r²SCAN single point (18 atoms, 192 k-points): 28 s on 16 vCPUs (AMD EPYC).", "Together these used 22 vCPU-minutes."]}}